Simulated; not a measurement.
{"title": "Bi in place of P, by its depth in H-covered InP(001)-2×2", "sort": "surface segregation", "process": "epitaxy on InP from the vapour, or its doping, pretreatment or contamination", "equation": "Bi (deep) + P (shallow) → Bi (shallow) + P (deep)", "surface": "H-covered InP(001)-2×2: rows of P dimers. One atom of each dimer bears H.", "series": [{"series": "surface segregation, as the dopant changes (its sublattice: anion sites; crystal: InP; face: (001)-2×2; cover: H)", "what_changes": "the dopant", "here": "Bi"}, {"series": "surface segregation, as the crystal changes (dopant: Bi; its sublattice: anion sites; face: (001)-2×2; cover: H)", "what_changes": "the crystal", "here": "InP"}], "method": {"slab": "The slab has 15 atomic layers, and was built at the bulk's r²SCAN+rVV10 lattice constants. Its lowest two layers are held, as is the underside's ending of H on three dangling bonds in four. The top's reconstruction and cover were chosen, and weren't tested against others. The dopant was relaxed from the lattice's sites. No other form, such as an interstitial, was searched for. For this record DFT relaxed all but the 28 held atoms of the slab's 136 (BiIn₅₆P₆₃H₁₆), in a periodic cell of 11.77 by 11.77 Å at 90° (1.39 nm²) that is 35 Å high.", "dft": "Plane-wave PAW DFT in our DFT code, with a cutoff of 510 eV (around which the plane waves fade out), a 2×2 mesh of k-points shifted from Γ by 0.5 and 0.5 of a step, Gaussian smearing of 0.02 eV and a dipole correction. Structures were converged on r²SCAN+rVV10's own forces, to 0.03 eV/Å unless a doubt says otherwise, by our optimiser, in which a learned potential only chooses the next point. Each energy is then a single point with a search for lower electronic states, magnetic ones included. The values in HSE06-D3(BJ), rev-vdW-DF2, RPBE and ωB97M-V are such single points on r²SCAN+rVV10's structures, and not those methods' own minima or saddles. RPBE has no dispersion term, so can put a state that dispersion binds, as it does a large adsorbed molecule, far too high.", "search": "Each slab was relaxed by DFT from the built lattice, with no search for rebuilt forms, so a lower form may exist."}, "known_errors": ["This sort of step missed our check against measurements. Against 6 measured segregation enthalpies on Si(001) and Ge(001), r²SCAN+rVV10 was off by 0.29 eV on average (53% of their mean size), and too low in 4. On the same structures the error was 0.30 eV (53%) in HSE06-D3(BJ), 0.26 eV (47%) in rev-vdW-DF2, 0.28 eV (51%) in RPBE. Of 9 differences over 0.3 eV between those cases, r²SCAN+rVV10 had the right sign in 8, and was off by 0.39 eV (72%) on average. The references are all one laboratory's, from growth that may not have reached equilibrium, and no compound was checked.", "On our structures, mostly of non-metals, VASP's single points repeated 133 of r²SCAN+rVV10's barriers to 0.008 eV on average (1% of their mean size), and 159 reaction energies to 0.012 eV (1%). A finer k-mesh moved such values by under 0.01 eV on average (under 1%), and by 0.17 eV at most.", "Segregation energies can depend more on the k-mesh than that average, where the dopant gives a carrier. A dopant can also give its carrier to the surface's own states, and its energy then needn't have levelled off by the deep reference's layer.", "Energies are electronic ones, extrapolated to no smearing, with no zero-point, thermal or entropy terms and no spin–orbit coupling. They hold for this slab and coverage, and the slab's size wasn't varied for this case."], "values": [{"quantity": "segregation energy to the top atomic layer (a covered site)", "definition": "The neutral slab's energy with the Bi atom there, less that with it in the ninth atomic layer, so it's negative where the shallower site is favoured. There is one Bi atom to 139 Å² of the face, so neither state is the dilute bulk's. Where a layer has several such sites, the lowest counts. In a covered site the Bi atom starts bonded to that site's H.", "eV": {"r²SCAN+rVV10": -0.05, "HSE06-D3(BJ)": 0.05, "rev-vdW-DF2": -0.05, "RPBE": -0.1, "ωB97M-V": 0.0}, "agreement": "The slab's 4 methods with dispersion disagree on the sign, and span 0.10 eV. RPBE, without dispersion, has the same sign as r²SCAN+rVV10."}, {"quantity": "segregation energy to the top atomic layer (a threefold site next to one anion)", "definition": "As for the value before, at this site.", "eV": {"r²SCAN+rVV10": -1.17, "HSE06-D3(BJ)": -1.08, "rev-vdW-DF2": -1.14, "RPBE": -1.2, "ωB97M-V": -1.14}, "agreement": "The slab's 4 methods with dispersion agree on the sign, and span 0.09 eV, or 8% of r²SCAN+rVV10's value. RPBE, without dispersion, has the same sign as r²SCAN+rVV10."}, {"quantity": "segregation energy to the third atomic layer", "definition": "As for the value before, at this site.", "eV": {"r²SCAN+rVV10": -0.63, "HSE06-D3(BJ)": -0.62, "rev-vdW-DF2": -0.57, "RPBE": -0.57, "ωB97M-V": -0.64}, "agreement": "The slab's 4 methods with dispersion agree on the sign, and span 0.07 eV, or 11% of r²SCAN+rVV10's value. RPBE, without dispersion, has the same sign as r²SCAN+rVV10."}, {"quantity": "segregation energy to the fifth atomic layer", "definition": "As for the value before, at this site.", "eV": {"r²SCAN+rVV10": -0.06, "HSE06-D3(BJ)": -0.05, "rev-vdW-DF2": -0.06, "RPBE": -0.06, "ωB97M-V": -0.05}, "agreement": "The slab's 4 methods with dispersion agree on the sign, and span 0.01 eV. RPBE, without dispersion, has the same sign as r²SCAN+rVV10."}, {"quantity": "segregation energy to the seventh atomic layer", "definition": "As for the value before, at this site.", "eV": {"r²SCAN+rVV10": -0.13, "HSE06-D3(BJ)": -0.14, "rev-vdW-DF2": -0.11, "RPBE": -0.1, "ωB97M-V": -0.14}, "agreement": "The slab's 4 methods with dispersion agree on the sign, and span 0.03 eV, or 23% of r²SCAN+rVV10's value. RPBE, without dispersion, has the same sign as r²SCAN+rVV10."}], "states": {"about": "All of these are r²SCAN+rVV10's, unless a key names another method. An atom's number is its place in the cell, and a bonded neighbour is any atom within about 1.3 times the sum of the covalent radii, which at a saddle can be a mere contact. Bader's charges are left out where their basins were doubtful, and on a slab with covalent bonds between like atoms, where their signs can mislead. Löwdin's are on another scale, and are too positive by the electrons that their orbitals miss, as their mean shows. A slab's gap and edges are those of the whole thin slab at its k-points, surface states and underside included, so they aren't the material's own. Those points omit Γ, so they can overstate even the slab's gap, and serve only to compare states. The dipole is the whole cell's, and is positive where its positive end is on top.", "each": [{"state": "Bi in the top atomic layer (a covered site)", "formula": "BiIn₅₆P₆₃H₁₆", "forms_relaxed_by_dft": 1, "bonded_neighbours_Å": {"Bi4": "H135 1.78, P5 2.65, In12 2.92, In14 2.93"}, "loewdin_charges_e": {"Bi4": 0.34, "mean of all atoms": 0.03}, "gap_eV": {"r²SCAN+rVV10": 1.29, "HSE06-D3(BJ)": 1.68}, "band_edges_from_the_vacuum_eV": {"r²SCAN+rVV10": {"highest_filled": -4.97, "lowest_empty": -3.68}, "HSE06-D3(BJ)": {"highest_filled": -5.18, "lowest_empty": -3.5}}, "dipole_e_Å": -0.27, "positions_Å": "Bi4 6.71 5.15 27.53; P5 4.84 7.02 27.70; In12 5.60 2.89 26.05; In14 8.98 6.27 26.05; H135 6.96 4.90 29.28"}, {"state": "Bi in the top atomic layer (a threefold site next to one anion)", "formula": "BiIn₅₆P₆₃H₁₆", "forms_relaxed_by_dft": 1, "bonded_neighbours_Å": {"Bi5": "P4 2.68, In13 2.90, In16 2.90"}, "loewdin_charges_e": {"Bi5": 0.1, "mean of all atoms": 0.03}, "gap_eV": {"r²SCAN+rVV10": 1.41, "HSE06-D3(BJ)": 1.82}, "band_edges_from_the_vacuum_eV": {"r²SCAN+rVV10": {"highest_filled": -4.8, "lowest_empty": -3.39}, "HSE06-D3(BJ)": {"highest_filled": -5.02, "lowest_empty": -3.21}}, "dipole_e_Å": -0.06, "positions_Å": "P4 6.87 4.99 27.28; Bi5 5.06 6.80 28.07; In13 3.17 5.85 26.09; In16 6.02 8.69 26.09"}, {"state": "Bi in the third atomic layer", "formula": "BiIn₅₆P₆₃H₁₆", "forms_relaxed_by_dft": 2, "bonded_neighbours_Å": {"Bi18": "In12 2.84, In10 2.84, In26 2.86, In28 2.86"}, "loewdin_charges_e": {"Bi18": -0.02, "mean of all atoms": 0.03}, "gap_eV": {"r²SCAN+rVV10": 1.49, "HSE06-D3(BJ)": 1.89}, "band_edges_from_the_vacuum_eV": {"r²SCAN+rVV10": {"highest_filled": -5.04, "lowest_empty": -3.54}, "HSE06-D3(BJ)": {"highest_filled": -5.26, "lowest_empty": -3.37}}, "dipole_e_Å": -0.2, "positions_Å": "In10 9.29 -0.18 26.29; In12 5.52 3.21 26.29; Bi18 7.40 1.52 25.01; In26 5.84 -0.06 23.21; In28 8.97 3.10 23.21"}, {"state": "Bi in the fifth atomic layer", "formula": "BiIn₅₆P₆₃H₁₆", "forms_relaxed_by_dft": 2, "bonded_neighbours_Å": {"Bi37": "In30 2.79, In45 2.80, In48 2.80, In31 2.83"}, "loewdin_charges_e": {"Bi37": -0.03, "mean of all atoms": 0.03}, "gap_eV": {"r²SCAN+rVV10": 1.46, "HSE06-D3(BJ)": 1.87}, "band_edges_from_the_vacuum_eV": {"r²SCAN+rVV10": {"highest_filled": -5.07, "lowest_empty": -3.61}, "HSE06-D3(BJ)": {"highest_filled": -5.3, "lowest_empty": -3.44}}, "dipole_e_Å": -0.21, "positions_Å": "In30 6.08 5.78 23.07; In31 2.83 9.04 23.54; Bi37 4.36 7.51 21.72; In45 2.82 5.85 20.07; In48 6.02 9.05 20.07"}, {"state": "Bi in the seventh atomic layer", "formula": "BiIn₅₆P₆₃H₁₆", "forms_relaxed_by_dft": 2, "bonded_neighbours_Å": {"Bi51": "In59 2.81, In62 2.81, In44 2.81, In45 2.81"}, "loewdin_charges_e": {"Bi51": -0.04, "mean of all atoms": 0.03}, "gap_eV": {"r²SCAN+rVV10": 1.51, "HSE06-D3(BJ)": 1.93}, "band_edges_from_the_vacuum_eV": {"r²SCAN+rVV10": {"highest_filled": -5.07, "lowest_empty": -3.56}, "HSE06-D3(BJ)": {"highest_filled": -5.31, "lowest_empty": -3.39}}, "dipole_e_Å": -0.2, "positions_Å": "In44 6.12 2.79 20.38; In45 2.80 6.14 20.38; Bi51 4.46 4.46 18.86; In59 2.86 2.87 17.19; In62 6.06 6.06 17.18"}, {"state": "Bi in the ninth atomic layer", "formula": "BiIn₅₆P₆₃H₁₆", "forms_relaxed_by_dft": 2, "bonded_neighbours_Å": {"Bi69": "In63 2.79, In80 2.79, In77 2.80, In62 2.80"}, "loewdin_charges_e": {"Bi69": -0.04, "mean of all atoms": 0.03}, "gap_eV": {"r²SCAN+rVV10": 1.49, "HSE06-D3(BJ)": 1.9}, "band_edges_from_the_vacuum_eV": {"r²SCAN+rVV10": {"highest_filled": -5.07, "lowest_empty": -3.59}, "HSE06-D3(BJ)": {"highest_filled": -5.31, "lowest_empty": -3.41}}, "dipole_e_Å": -0.2, "positions_Å": "In62 6.07 5.79 17.49; In63 2.85 9.02 17.38; Bi69 4.48 7.38 15.82; In77 2.85 5.80 14.19; In80 6.09 8.99 14.19"}]}, "run_times": ["r²SCAN+rVV10 relaxation in our DFT code, with the learned potential PET-MAD choosing the steps, 10 runs (136 atoms): 159 to 449 s each on 16 vCPUs (AMD EPYC, Intel Xeon).", "r²SCAN+rVV10 single point in our DFT code, with a search for lower electronic states, 10 runs (136 atoms): 248 to 854 s each on 16 vCPUs (AMD EPYC, Intel Xeon).", "rev-vdW-DF2 single point in our DFT code, with a search for lower electronic states, 6 runs (136 atoms): 171 to 316 s each on 16 vCPUs (AMD EPYC, Intel Xeon, Intel Xeon 6975P-C).", "RPBE single point in our DFT code, with a search for lower electronic states, 6 runs (136 atoms): 162 to 411 s each on 16 vCPUs (AMD EPYC, Intel Xeon).", "HSE06-D3(BJ) single point in our DFT code, with a search for lower electronic states, 6 runs (136 atoms): 34 to 44 s each on one H100.", "ωB97M-V single point in our DFT code, with a search for lower electronic states, 6 runs (136 atoms): 116 to 130 s each on one H100."]}